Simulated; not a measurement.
{"material": "amorphous Nb₀.₉Sr₀.₁O₂.₃₅ on GaN", "family": "amorphous insulators on GaN and silicon carbide", "design": {"channel": "GaN", "host": "Nb", "guest": "Sr", "share": 0.1, "nitrogen": 0}, "what": "one cell of amorphous Nb₀.₉Sr₀.₁O₂.₃₅", "formula": "Nb26Sr3O68", "method": "Quenched from the melt with the learned potential PET-MAD, which also gave the vibrations, and relaxed with its cell in r²SCAN (our DFT code). The gap with vibrations is from one snapshot, so its difference from the gap at rest is noisy. A gap is at Γ. It passes over one filled level for every 20 anions, and up to as many empty ones that are spread over fewer than ten atoms. Our DFT code is version 0.2.0, and VASP is version 6.6.1, in our patched build r10. PET-MAD gives forces in two ways, as the gradient of its energy and by a quicker direct prediction, which needn't agree with it. This cell was quenched with the gradient, and the glasses in the method's own check against measurements with the direct forces. The optical permittivity is from r²SCAN in VASP.", "check_against_measurements": {"summary": "Barriers for holes were compared with 18 photoemission values from three groups, mostly of simple oxides on GaN. A change of insulator within one group's values was 0.63 eV off, against 1.03 eV for predicting no change, but among the metal oxides alone it was hardly better than predicting no change. Barriers for electrons failed the same check (1.6 eV off, no better than no change), and oxynitrides, the interface's own dipole and the other properties are unchecked.", "properties": {"barrier for holes": {"bar": "missed, with an error in a change of 0.63 eV, where 0.5 was allowed and predicting no change gives 1.03", "least_change_taken_as_resolved": "0.65 eV"}}, "failed": {"barrier for electrons": "an error in a change of 1.63 eV, against a bar of 0.50 and 1.60 for predicting no change"}}, "known_limit": "Against 12 measured cases on GaN and SiC, ten of this method's conduction edges were within about 0.8 eV, as often high as low. MgO's was about 3 eV too low, and that of an oxide of Al and Ti 1.5 eV too high. So a change in the barrier for electrons between insulators was no better than predicting none.", "caveats": ["By our own rule, a cell is partly crystallised if its cations' strongest Bragg peak is over half a perfect crystal's. Glassy ones have 0.15 to 0.4 of it, and some lie between.", "The hybrid's gaps of these glasses can miss those of real films by about 2 eV either way. Silica's is 9.9 eV against a measured 8.9 (Afanas'ev and Stesmans, 2000), and MgO's barriers on GaN are 2.3 eV for holes and 0.1 for electrons, against a measured 1.2 and 2.8 (Supardan and colleagues, 2019)."], "quench_ps": 14.4, "partly_crystallised": false, "density_g_cm3": 3.916, "optical_permittivity_zz": 3.847, "gap_ev": {"r2scan": 3.308, "hse06": 4.326, "dielectric_dependent_pbe0": 5.18, "dielectric_dependent_pbe0_with_vibrations": 4.411}, "cations": {"Nb": {"anions_around": 5.385, "median_bond_angstrom": 1.951}, "Sr": {"anions_around": 7.333, "median_bond_angstrom": 2.627}}, "largest_force_left_ev_angstrom": 0.053, "structure_from_learned_potential": {"lattice_angstrom": [[11.792, 0.0, 0.0], [0.0, 11.792, 0.0], [0.0, 0.0, 11.792]], "sites_fractional": [["Nb", 0.7573, 0.7555, 0.883], ["O", 0.9133, 0.8241, 0.5043], ["Nb", 0.8577, 0.6557, 0.4176], ["O", 0.5873, 0.9558, 0.708], ["O", 0.3426, 0.5221, 0.1056], ["O", 0.4178, 0.729, 0.0485], ["Nb", 0.4675, 0.4653, 0.1948], ["Nb", 0.4033, 0.7515, 0.6204], ["Nb", 0.3633, 0.1593, 0.8755], ["Nb", 0.6648, 0.1736, 0.3888], ["Nb", 0.5774, 0.63, 0.4259], ["Nb", 0.8713, 0.1572, 0.7311], ["Nb", 0.8421, 0.8415, 0.179], ["O", 0.6454, 0.385, 0.7124], ["O", 0.8482, 0.6982, 0.2657], ["O", 0.2147, 0.5072, 0.4628], ["O", 0.6964, 0.1957, 0.0492], ["O", 0.4473, 0.9225, 0.8984], ["Nb", 0.9898, 0.3046, 0.9805], ["O", 0.1578, 0.666, 0.051], ["O", 0.844, 0.2791, 0.2377], ["O", 0.0113, 0.622, 0.4482], ["O", 0.173, 0.2636, 0.4889], ["O", 0.842, 0.5187, 0.6561], ["O", 0.003, 0.8058, 0.1555], ["O", 0.3184, 0.5139, 0.8979], ["Nb", 0.9279, 0.1422, 0.2405], ["O", 0.1395, 0.3752, 0.0131], ["O", 0.7077, 0.7155, 0.4753], ["Sr", 0.7303, 0.9034, 0.5636], ["O", 0.8512, 0.2801, 0.6454], ["O", 0.5665, 0.5685, 0.2801], ["O", 0.9953, 0.1955, 0.0942], ["O", 0.1024, 0.0131, 0.488], ["O", 0.8887, 0.9991, 0.1764], ["Nb", 0.3002, 0.3729, 0.0009], ["O", 0.2739, 0.7519, 0.8629], ["O", 0.6071, 0.7206, 0.923], ["O", 0.4515, 0.1131, 0.7373], ["O", 0.8657, 0.8067, 0.001], ["Nb", 0.4607, 0.0256, 0.5905], ["O", 0.0907, 0.8921, 0.725], ["O", 0.1401, 0.7853, 0.5279], ["O", 0.726, 0.1262, 0.7925], ["Nb", 0.728, 0.416, 0.5925], ["O", 0.6035, 0.5127, 0.5354], ["O", 0.6075, 0.4288, 0.1115], ["Nb", 0.602, 0.8982, 0.2598], ["O", 0.3243, 0.2275, 0.3463], ["O", 0.498, 0.9351, 0.1323], ["O", 0.2795, 0.6507, 0.6385], ["O", 0.7557, 0.8928, 0.3127], ["O", 0.8051, 0.1097, 0.3684], ["O", 0.5858, 0.0975, 0.5236], ["O", 0.2429, 0.057, 0.8308], ["O", 0.0591, 0.1475, 0.3176], ["O", 0.3315, 0.8928, 0.6888], ["Nb", 0.5274, 0.8426, 0.002], ["O", 0.8595, 0.3698, 0.0354], ["O", 0.484, 0.8776, 0.5352], ["O", 0.4101, 0.327, 0.1102], ["O", 0.9129, 0.031, 0.6457], ["Nb", 0.0398, 0.7718, 0.0035], ["O", 0.9805, 0.4266, 0.8508], ["Nb", 0.2142, 0.1135, 0.3962], ["Nb", 0.5961, 0.0392, 0.8371], ["O", 0.3991, 0.4256, 0.3254], ["O", 0.6838, 0.8277, 0.1239], ["Nb", 0.2217, 0.902, 0.8077], ["O", 0.8002, 0.5164, 0.4247], ["O", 0.9663, 0.1986, 0.8569], ["Nb", 0.2984, 0.6491, 0.9809], ["O", 0.5696, 0.0443, 0.3174], ["Nb", 0.7224, 0.3145, 0.1299], ["O", 0.6958, 0.297, 0.4838], ["Nb", 0.9371, 0.5546, 0.7831], ["O", 0.3315, 0.0711, 0.5168], ["O", 0.4992, 0.1284, 0.9495], ["Nb", 0.0363, 0.9008, 0.5668], ["O", 0.6169, 0.2584, 0.2632], ["O", 0.0064, 0.6803, 0.8728], ["O", 0.8019, 0.6039, 0.8653], ["O", 0.7846, 0.8126, 0.747], ["O", 0.0622, 0.5756, 0.6742], ["O", 0.3631, 0.3184, 0.8523], ["Sr", 0.4199, 0.1303, 0.1843], ["O", 0.2624, 0.0284, 0.283], ["O", 0.5002, 0.6869, 0.7122], ["O", 0.666, 0.9314, 0.9286], ["Nb", 0.2909, 0.358, 0.4525], ["Sr", 0.4584, 0.4742, 0.7171], ["Nb", 0.1415, 0.6195, 0.5471], ["O", 0.3816, 0.3568, 0.572], ["O", 0.5413, 0.7829, 0.3353], ["O", 0.1234, 0.8911, 0.9528], ["O", 0.2802, 0.2009, 0.0071], ["O", 0.4358, 0.6608, 0.4832]]}, "structure_after_r2scan": {"lattice_angstrom": [[11.122, -0.276, -0.262], [-0.276, 12.335, -0.03], [-0.262, -0.03, 11.654]], "sites_fractional": [["Nb", 0.7762, 0.7363, 0.878], ["O", 0.9362, 0.7947, 0.522], ["Nb", 0.8668, 0.6444, 0.4305], ["O", 0.6049, 0.9909, 0.7402], ["O", 0.3384, 0.5161, 0.1075], ["O", 0.4271, 0.7248, 0.0443], ["Nb", 0.4599, 0.4541, 0.2005], ["Nb", 0.4171, 0.7513, 0.6199], ["Nb", 0.327, 0.1699, 0.8583], ["Nb", 0.6588, 0.1719, 0.3814], ["Nb", 0.5751, 0.6302, 0.4223], ["Nb", 0.8614, 0.1974, 0.7095], ["Nb", 0.8484, 0.8476, 0.1976], ["O", 0.6637, 0.3969, 0.6941], ["O", 0.8627, 0.7142, 0.2858], ["O", 0.2226, 0.4674, 0.4927], ["O", 0.655, 0.2034, 0.9973], ["O", 0.3961, 0.9054, 0.9151], ["Nb", 0.9909, 0.3068, 0.9705], ["O", 0.1511, 0.6631, 0.0621], ["O", 0.8356, 0.2703, 0.2152], ["O", 0.028, 0.6034, 0.4546], ["O", 0.1869, 0.2342, 0.5113], ["O", 0.8481, 0.544, 0.6153], ["O", 0.0217, 0.8267, 0.1686], ["O", 0.3289, 0.5179, 0.8953], ["Nb", 0.9326, 0.1452, 0.2318], ["O", 0.1261, 0.4068, 0.005], ["O", 0.7148, 0.711, 0.4809], ["Sr", 0.7538, 0.9019, 0.5793], ["O", 0.8572, 0.3095, 0.603], ["O", 0.5511, 0.5732, 0.2705], ["O", 0.9991, 0.2027, 0.0874], ["O", 0.1085, 0.9834, 0.4879], ["O", 0.8916, 0.0031, 0.1787], ["Nb", 0.2932, 0.3807, 0.9837], ["O", 0.2573, 0.7326, 0.8643], ["O", 0.6228, 0.7634, 0.9277], ["O", 0.4543, 0.1308, 0.7447], ["O", 0.8602, 0.787, 0.0275], ["Nb", 0.4881, 0.0261, 0.6069], ["O", 0.0977, 0.8627, 0.7181], ["O", 0.1989, 0.7503, 0.52], ["O", 0.7187, 0.1813, 0.7892], ["Nb", 0.7319, 0.42, 0.5637], ["O", 0.5864, 0.5144, 0.524], ["O", 0.6091, 0.4187, 0.1228], ["Nb", 0.5983, 0.9008, 0.2744], ["O", 0.3458, 0.2062, 0.3672], ["O", 0.4814, 0.9302, 0.1454], ["O", 0.3124, 0.6243, 0.6565], ["O", 0.7656, 0.8995, 0.3319], ["O", 0.8087, 0.1246, 0.3632], ["O", 0.6061, 0.107, 0.5353], ["O", 0.2292, 0.0448, 0.8105], ["O", 0.066, 0.1543, 0.3234], ["O", 0.3373, 0.874, 0.693], ["Nb", 0.526, 0.8634, 0.0067], ["O", 0.8454, 0.3538, 0.0163], ["O", 0.5147, 0.884, 0.5538], ["O", 0.3882, 0.321, 0.1019], ["O", 0.8769, 0.072, 0.6405], ["Nb", 0.0414, 0.7708, 0.0217], ["O", 0.95, 0.4325, 0.8363], ["Nb", 0.22, 0.0963, 0.4121], ["Nb", 0.5931, 0.0961, 0.8582], ["O", 0.3942, 0.408, 0.3307], ["O", 0.6814, 0.8443, 0.1372], ["Nb", 0.2385, 0.8913, 0.8215], ["O", 0.7794, 0.52, 0.4006], ["O", 0.9792, 0.2187, 0.836], ["Nb", 0.2982, 0.6435, 0.9849], ["O", 0.5572, 0.0369, 0.3352], ["Nb", 0.7054, 0.2991, 0.1087], ["O", 0.667, 0.3089, 0.4514], ["Nb", 0.925, 0.5584, 0.7708], ["O", 0.342, 0.0509, 0.5317], ["O", 0.4395, 0.1227, 0.9613], ["Nb", 0.0878, 0.8528, 0.5581], ["O", 0.6067, 0.2218, 0.2321], ["O", 0.9677, 0.6806, 0.8815], ["O", 0.7626, 0.5935, 0.8206], ["O", 0.8053, 0.8236, 0.7635], ["O", 0.0767, 0.5737, 0.688], ["O", 0.3719, 0.3257, 0.8473], ["Sr", 0.4042, 0.1206, 0.1817], ["O", 0.2504, 0.0223, 0.2871], ["O", 0.5357, 0.7025, 0.7041], ["O", 0.6302, 0.9868, 0.9621], ["Nb", 0.3092, 0.3299, 0.4694], ["Sr", 0.4741, 0.4857, 0.7218], ["Nb", 0.1679, 0.5898, 0.5601], ["O", 0.4114, 0.3369, 0.5885], ["O", 0.5394, 0.7806, 0.3351], ["O", 0.1245, 0.8826, 0.9543], ["O", 0.2164, 0.2281, 0.9582], ["O", 0.43, 0.6723, 0.4761]]}, "run_times": ["r²SCAN and HSE06 on the channel's crystal in our DFT code (4 atoms): 11 s on 16 vCPUs (Intel Xeon).", "melt and quench of the insulator on the channel with PET-MAD, 10 runs (281 atoms): 1,310 to 5,133 s each on 16 vCPUs (AMD EPYC).", "r²SCAN relaxation of the stack in our DFT code, 10 runs (371 atoms): 496 to 934 s each on 16 vCPUs (AMD EPYC, Intel Xeon).", "melt, quench and vibrations of the glass with PET-MAD, on its energy's gradient, 6 runs (97 atoms): 1,658 to 2,644 s each on 4 vCPUs (AMD EPYC, Intel Xeon).", "r²SCAN relaxation of the glass in our DFT code, 6 runs (97 atoms): 159 to 542 s each on 16 vCPUs (AMD EPYC, Intel Xeon).", "levels of the glass in our DFT code, once with HSE06 and twice with dielectric-dependent PBE0, 6 runs (97 atoms): 219 to 606 s each on 16 vCPUs (AMD EPYC, Intel Xeon)."]}